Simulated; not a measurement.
{"formula": "Y2Zn3Ga2", "space_group": "C2/m", "property": "electric field gradients and quadrupole couplings", "method": {"name": "r²SCAN", "program": "dft", "known_error": "In our tests on 74 crystals, 83 quadrupole couplings of various elements lay typically 10% from the measured ones, and within 25% four times in five, though small ones can be far off."}, "notes": ["The gradients are for atoms at rest. Vzz is the tensor's principal value of largest size. A coupling is the size of eQVzz/h, for the isotope's tabulated quadrupole moment Q (Stone, IAEA, INDC(NDS)-0833, 2021). A site's number counts its element's sites in the structure's order."], "caution": "Some of these results are doubtful; see the notes after them.", "values": {"sites": {"Y": {"Vzz_1e21_V_per_m2": 2.98, "asymmetry": 0.16}, "Zn1": {"Vzz_1e21_V_per_m2": 2.03, "asymmetry": 0.72, "isotope": "67Zn", "quadrupole_coupling_size_MHz": 5.97, "highest_NQR_line_MHz": 1.66}, "Zn2": {"Vzz_1e21_V_per_m2": 2.36, "asymmetry": 0.25, "isotope": "67Zn", "quadrupole_coupling_size_MHz": 6.96, "highest_NQR_line_MHz": 2.06}, "Ga": {"Vzz_1e21_V_per_m2": -6.96, "asymmetry": 0.89, "Vzz_axis": "at 58° to its shortest bond (to Zn)", "isotope": "69Ga", "quadrupole_coupling_size_MHz": 28.8, "highest_NQR_line_MHz": 16.2}}}, "structure": {"cell": {"a": 10.433, "b": 4.255, "c": 6.511, "beta": 113.06}, "sites": [["Y", "4i", 0.3473, 0, 0.2343], ["Zn", "2a", 0, 0, 0], ["Zn", "4i", 0.0894, 0, 0.4169], ["Ga", "4i", 0.3515, 0, 0.7494]], "relaxed_in": "r²SCAN", "starting_structure": "a calculated one from the Alexandria database"}, "ground_state": {"method": "r²SCAN", "program": "dft", "energy_above_hull_meV_per_atom": 64, "magnetic_order": "none"}, "notes_on_the_results": {"notes": ["By Löwdin's projections, Ga's p orbital along the axis of Vzz holds 1.11 electrons, and the two across it 0.96 each on average. These counts move charge from anions to cations, so they compare only between sites with like neighbours, and to about 0.03 electron. In our tests an imbalance of under 0.2 electron followed the gradient poorly.", "At Y, Zn1 and Zn2, a coarser mesh of k-points may change the gradient by up to a quarter, or by 0.04 × 10²¹ V/m² where it is small.", "Where the asymmetry is near 1, Vzz's sign and axis say little."]}, "run_times": {"this_property": ["r²SCAN single point with electric field gradients, 2 runs (7 atoms): 17 s (1,470 k-points) and 26 s (3,159 k-points) on 16 vCPUs (AMD EPYC).", "r²SCAN single point (7 atoms, 672 k-points): 19 s on 16 vCPUs (AMD EPYC).", "Together these used 17 vCPU-minutes."]}}